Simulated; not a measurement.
{"formula": "Co3Cu2Ga8", "space_group": "Cmmm", "property": "electric field gradients and quadrupole couplings", "method": {"name": "r²SCAN", "program": "dft", "known_error": "In our tests on 74 crystals, 83 quadrupole couplings of various elements lay typically 10% from the measured ones, and within 25% four times in five, though small ones can be far off."}, "notes": ["The gradients are for atoms at rest. Vzz is the tensor's principal value of largest size. A coupling is the size of eQVzz/h, for the isotope's tabulated quadrupole moment Q (Stone, IAEA, INDC(NDS)-0833, 2021). A site's number counts its element's sites in the structure's order.", "The remaining notes are on the crystal's structure and ground state.", "r²SCAN puts the magnetic metals Cr, Fe and Co too low in energy beside many of their compounds, so one that has been made can seem unstable, most of all where that element is among its competing phases."], "caution": "Some of these results are doubtful; see the notes after them.", "structure": {"cell": {"a": 8.016, "b": 11.387, "c": 4.025}, "sites": [["Co", "2a", 0, 0, 0], ["Co", "4h", 0.2404, 0, 0.5], ["Cu", "4i", 0, 0.2459, 0], ["Ga", "4j", 0, 0.1268, 0.5], ["Ga", "4j", 0, 0.3832, 0.5], ["Ga", "8p", 0.2386, 0.3799, 0]], "relaxed_in": "r²SCAN", "starting_structure": "a calculated one from the Alexandria database"}, "values": {"sites": {"Co1": {"Vzz_1e21_V_per_m2": 0.9, "asymmetry": 0.66, "isotope": "59Co", "quadrupole_coupling_size_MHz": 9.1, "highest_NQR_line_MHz": 1.86}, "Co2": {"Vzz_1e21_V_per_m2": -0.7, "asymmetry": 0.0, "isotope": "59Co", "quadrupole_coupling_size_MHz": 7.13, "highest_NQR_line_MHz": 1.53}, "Cu": {"Vzz_1e21_V_per_m2": -0.6, "asymmetry": 0.46, "Vzz_axis": "along b", "isotope": "63Cu", "quadrupole_coupling_size_MHz": 3.2, "highest_NQR_line_MHz": 1.65}, "Ga1": {"Vzz_1e21_V_per_m2": -2.31, "asymmetry": 0.76, "isotope": "69Ga", "quadrupole_coupling_size_MHz": 9.57, "highest_NQR_line_MHz": 5.23}, "Ga2": {"Vzz_1e21_V_per_m2": -5.75, "asymmetry": 0.82, "isotope": "69Ga", "quadrupole_coupling_size_MHz": 23.8, "highest_NQR_line_MHz": 13.2}, "Ga3": {"Vzz_1e21_V_per_m2": 6.0, "asymmetry": 0.26, "isotope": "69Ga", "quadrupole_coupling_size_MHz": 24.8, "highest_NQR_line_MHz": 12.5}}}, "ground_state": {"method": "r²SCAN", "program": "dft", "energy_above_hull_meV_per_atom": 62, "magnetic_order": "none"}, "notes_on_the_results": {"notes": ["At Cu, a coarser mesh of k-points changes the gradient by 15%.", "By Löwdin's projections, Cu's d orbitals hold 9.67 electrons, and dxy + dx²−y² − (dxz + dyz)/2 − dz² is 0.00, with z along the axis of Vzz. These counts move charge from anions to cations, so they compare only between sites with like neighbours, and to about 0.03 electron. A positive imbalance makes Vzz more positive, but uneven p orbitals, which aren't counted, often outweigh it.", "At Co1, Co2, Ga1, Ga2 and Ga3, a coarser mesh of k-points may change the gradient by up to a quarter, or by 0.04 × 10²¹ V/m² where it is small.", "Where the asymmetry is near 1, Vzz's sign and axis say little."]}, "run_times": {"this_property": ["r²SCAN single point with electric field gradients (13 atoms, 1,024 k-points): 40 s on 16 vCPUs (Intel Xeon).", "r²SCAN single point with electric field gradients (13 atoms, 432 k-points): 47 s on 4 vCPUs (Intel Xeon).", "r²SCAN single point (13 atoms, 432 k-points): 66 s on 4 vCPUs (Intel Xeon).", "Together these used 18 vCPU-minutes."]}}